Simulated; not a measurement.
{"formula": "Mg3Zn2Ga", "space_group": "Cmmm", "property": "electric field gradients and quadrupole couplings", "method": {"name": "r²SCAN", "program": "dft", "known_error": "In our tests on 74 crystals, 83 quadrupole couplings of various elements lay typically 10% from the measured ones, and within 25% four times in five, though small ones can be far off."}, "caution": "Some of these results are doubtful; see the notes after them.", "structure": {"cell": {"a": 4.517, "b": 13.568, "c": 3.482}, "sites": [["Mg", "2a", 0, 0, 0], ["Mg", "4i", 0, 0.3321, 0], ["Zn", "4j", 0, 0.1682, 0.5], ["Ga", "2c", 0.5, 0, 0.5]], "relaxed_in": "r²SCAN", "starting_structure": "a calculated one from the Alexandria database"}, "values": {"sites": null}, "ground_state": {"method": "r²SCAN", "program": "dft", "energy_above_hull_meV_per_atom": 77, "magnetic_order": "none"}, "notes_on_the_results": {"notes": ["The gradients are for atoms at rest. Vzz is the tensor's principal value of largest size, in 10²¹ V/m², and η its asymmetry. C_Q is the size of eQVzz/h, for ⁶⁹Ga, which has spin 3/2 and Q = +171 mb (Stone, IAEA, INDC(NDS)-0833, 2021). A site's number counts its element's sites in the structure's order. None is given as a value, since a gradient at Ga didn't settle.", "The gradient at Ga didn't settle, since its Vzz of about −0.59 changes by 0.19 on a coarser mesh of k-points.", "Vzz at other sites: Mg1 +0.25, Mg2 +0.21, Zn +0.09. Vzz at Zn is unsure, since it changes much with the k-points.", "At another element's site that isn't called unsure, a coarser mesh of k-points may change the gradient by up to a quarter, or by 0.04 × 10²¹ V/m² where it is small."]}, "run_times": {"this_property": ["r²SCAN single point with electric field gradients (6 atoms, 3,456 k-points): 16 s on 16 vCPUs (Intel Xeon).", "r²SCAN single point with electric field gradients (6 atoms, 1,728 k-points): 28 s on 4 vCPUs (AMD EPYC).", "Together these used 6.1 vCPU-minutes."]}}